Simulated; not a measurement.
{"formula": "RbFeInCl6", "space_group": "C2", "property": "magnetic ground state among collinear orders", "method": {"name": "r²SCAN+U+rVV10 (U = 2.5 eV on Fe)", "program": "dft", "known_error": "On oxides and halides with a U in our tests, it told rightly whether a magnet has a net moment or is an antiferromagnet in 158 of 184, missed measured ordered moments by 0.3 μB on average, and gave an order to 10 of 11 that really have none. Its competing phases and elements may have used any of our builds. Put on one zero, their energies agreed within 0.13 meV per atom in nine of ten, but about one magnetic run in fifty ended in another state."}, "notes": ["The moments are spins alone, and a site's is that within a sphere whose radius is about 0.4 of its atom's shortest bond.", "A label such as Cl2 counts that element's sites, in the structure's order.", "The crystal's structure is within 0.1 Å of space group P312.", "In our tests on five chlorides and bromides, the gap in r²SCAN with a U was up to 1.5 eV too narrow.", "With a U, an order of the d orbitals can distort a crystal far more than it really does."], "caution": "Some of these results are doubtful; see the notes after them.", "values": {"magnetic_order": "ferromagnetic", "kind_of_order_is_decided_in_this_method": false, "net_moment_μB_per_formula_unit": 4.0, "magnetisation_T": 0.18, "site_moments_μB": {"Fe": 3.62, "Cl2": 0.03, "Cl1": 0.03}, "list_of_orders": [{"order": "spins opposed in half of the Fe–Fe pairs at 6.49 Å and all at 7.20 Å", "energy_meV_per_magnetic_atom": -0.2}, {"order": "spins opposed in half of the Fe–Fe pairs at 6.49 Å and none at 7.20 Å", "energy_meV_per_magnetic_atom": -0.2}, {"order": "spins opposed in all of the Fe–Fe pairs at 6.49 Å and all at 7.20 Å", "energy_meV_per_magnetic_atom": -0.1}, {"order": "spins opposed in all of the Fe–Fe pairs at 6.49 Å and none at 7.20 Å", "energy_meV_per_magnetic_atom": -0.1}, {"order": "parallel spins", "energy_meV_per_magnetic_atom": 0}]}, "structure": {"cell": {"a": 6.506, "b": 11.233, "c": 7.2, "beta": 90.29}, "sites": [["Rb", "2a", 0, 0, 0], ["Fe", "2b", 0, 0.6678, 0.5], ["In", "2b", 0, 0.3319, 0.5], ["Cl", "4c", 0.1306, 0.5023, 0.6981], ["Cl", "4c", 0.1808, 0.8146, 0.6978], ["Cl", "4c", 0.1887, 0.185, 0.702]], "relaxed_in": "r²SCAN+U+rVV10 (U = 2.5 eV on Fe)", "starting_structure": "a calculated one from the Alexandria database"}, "ground_state": {"method": "r²SCAN+U+rVV10", "program": "dft", "energy_above_hull_meV_per_atom": 15}, "notes_on_the_results": {"notes": ["By their coarse meshes of k-points, the list's energies can be several meV off.", "The lowest orders that were compared lie within 1 meV per magnetic atom of each other, so in this method the crystal would order only below about 10 K, if at all, unless other pairs of spins couple more strongly.", "The crystal's relaxation began in space group P312 with 9 atoms in the primitive cell, and didn't keep that symmetry.", "The magnetic order is undecided, since the lowest states are too close to rank with confidence. One of them has opposed spins and no net moment, and the values are for another.", "No state is clearly lower than this one, of those found from seven collinear starts. The list's distances and energies, per Fe, are from rougher runs with fewer k-points, on the structure relaxed from parallel spins. With the full k-points, and relaxed only where that promised a gain, the best other state lies 0.2 meV per Fe lower. That is so slight that parallel spins are shown by convention. The gap depends on the order: in r²SCAN+U+rVV10 and on the same k-points, another state, with opposed spins and no net moment, has a gap that is 0.07 eV wider. The list leaves out further states, from 0.0 up.", "The electrons with a U may settle in several states, and this is the lowest that a search found in this cell. The orbitals with a U have less symmetry than the starting structure, and the atoms were free to follow. A run that starts from free atoms' orbitals, with high parallel spins, ends instead in another insulating state. That lies 2 meV per atom above the lowest state that a search of the orbitals finds, with both on a starting guess that a learned potential had relaxed and DFT hadn't."]}}